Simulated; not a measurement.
{"formula": "CaMnF5", "space_group": "C2/c", "property": "infrared spectrum", "method": {"name": "r²SCAN+U (U = 1.7 eV on Mn), from the harmonic vibrations at Γ and the Born charges, with those charges from Berry phases, and with the electronic permittivity in HSE06", "program": "dft", "known_error": "In our tests of r²SCAN on 200 measured infrared and Raman lines of 41 crystals, half of the frequencies were within 1.6% and nine in ten within 7%, soft ones worst, but no intensity was compared with a measurement; none of those tests was on a magnet."}, "notes": ["In our tests HSE06's electronic permittivity was 5% below the measured one in MnO, and 7 to 25% below PBEsol+U's in four oxides.", "By symmetry, the optical modes are 8Ag + 10Bg, seen in Raman spectra alone; and 10Au + 11Bu, seen in infrared spectra alone.", "The lines are at their harmonic, transverse frequencies. Stability away from Γ wasn't calculated. Intensities are areas, averaged over directions and for a mole of the formula as it's written. A relative one has the largest as 100, and is null where symmetry forbids the line. Brackets give the direction of the field that is absorbed. Only the main shares of the kinetic energy are given. A line with no motion named may still stretch bonds.", "The remaining notes are on the crystal's structure and ground state.", "In our tests on five chlorides and bromides, the gap in r²SCAN with a U was up to 1.5 eV too narrow. We have tested no fluoride, whose gap may be several eV too narrow.", "r²SCAN+U can choose the wrong magnetic order, or give one to a crystal that really has none."], "caution": "Some of these results are doubtful; see the notes after them.", "structure": {"cell": {"a": 9.008, "b": 6.377, "c": 7.875, "beta": 116.19}, "sites": [["Ca", "4e", 0, 0.4552, 0.25], ["Mn", "4a", 0, 0, 0], ["F", "4e", 0, 0.0947, 0.25], ["F", "8f", 0.0106, 0.2971, 0.9681], ["F", "8f", 0.2253, 0.0166, 0.6168]], "relaxed_in": "r²SCAN+U (U = 1.7 eV on Mn)", "starting_structure": "a calculated one from the Materials Project"}, "values": {"infrared_active_lines": 21, "strongest_line_cm-1": 602, "its_intensity_km_per_mol": 691, "total_intensity_km_per_mol": 2275, "highest_polar_longitudinal_frequency_cm-1": 732, "lines": [{"frequency_cm-1": 23, "symmetry": "Bg", "relative_intensity": null, "raman_active": true, "kinetic_energy": "F 100%"}, {"frequency_cm-1": 37, "symmetry": "Bg", "relative_intensity": null, "raman_active": true, "kinetic_energy": "F 100%"}, {"frequency_cm-1": 63, "symmetry": "Ag", "relative_intensity": null, "raman_active": true, "kinetic_energy": "F 100%"}, {"frequency_cm-1": 102, "symmetry": "Bu (⊥ b)", "relative_intensity": 0, "raman_active": false, "kinetic_energy": "F 73%, Mn 27%"}, {"frequency_cm-1": 132, "symmetry": "Au (∥ b)", "relative_intensity": 0, "raman_active": false, "kinetic_energy": "F 82%, Mn 16%"}, {"frequency_cm-1": 137, "symmetry": "Bu (⊥ b)", "relative_intensity": 7, "raman_active": false, "kinetic_energy": "Ca 48%, F 44%"}, {"frequency_cm-1": 148, "symmetry": "Ag", "relative_intensity": null, "raman_active": true, "kinetic_energy": "F 99%"}, {"frequency_cm-1": 162, "symmetry": "Au (∥ b)", "relative_intensity": 0, "raman_active": false, "kinetic_energy": "F 76%, Mn 24%"}, {"frequency_cm-1": 173, "symmetry": "Bu (⊥ b)", "relative_intensity": 1, "raman_active": false, "kinetic_energy": "F 97%"}, {"frequency_cm-1": 179, "symmetry": "Ag", "relative_intensity": null, "raman_active": true, "kinetic_energy": "F 70%, Ca 30%"}, {"frequency_cm-1": 190, "symmetry": "Bg", "relative_intensity": null, "raman_active": true, "kinetic_energy": "F 53%, Ca 47%"}, {"frequency_cm-1": 191, "symmetry": "Au (∥ b)", "relative_intensity": 13, "raman_active": false, "kinetic_energy": "F 73%, Ca 26%"}, {"frequency_cm-1": 205, "symmetry": "Ag", "relative_intensity": null, "raman_active": true, "kinetic_energy": "Ca 50%, F 50%"}, {"frequency_cm-1": 211, "symmetry": "Bu (⊥ b)", "relative_intensity": 5, "raman_active": false, "kinetic_energy": "F 61%, Ca 27%"}, {"frequency_cm-1": 224, "symmetry": "Bg", "relative_intensity": null, "raman_active": true, "kinetic_energy": "F 73%, Ca 27%"}, {"frequency_cm-1": 225, "symmetry": "Au (∥ b)", "relative_intensity": 0, "raman_active": false, "kinetic_energy": "F 86%"}, {"frequency_cm-1": 227, "symmetry": "Bg", "relative_intensity": null, "raman_active": true, "kinetic_energy": "F 66%, Ca 34%"}, {"frequency_cm-1": 234, "symmetry": "Bu (⊥ b)", "relative_intensity": 20, "raman_active": false, "kinetic_energy": "F 61%, Mn 26%"}, {"frequency_cm-1": 243, "symmetry": "Bu (⊥ b)", "relative_intensity": 24, "raman_active": false, "kinetic_energy": "F 69%, Ca 22%"}, {"frequency_cm-1": 243, "symmetry": "Bg", "relative_intensity": null, "raman_active": true, "kinetic_energy": "Ca 63%, F 37%"}, {"frequency_cm-1": 252, "symmetry": "Ag", "relative_intensity": null, "raman_active": true, "kinetic_energy": "F 97%"}, {"frequency_cm-1": 268, "symmetry": "Au (∥ b)", "relative_intensity": 0, "raman_active": false, "kinetic_energy": "F 62%, Mn 38%"}, {"frequency_cm-1": 270, "symmetry": "Bg", "relative_intensity": null, "raman_active": true, "kinetic_energy": "F 99%"}, {"frequency_cm-1": 289, "symmetry": "Bu (⊥ b)", "relative_intensity": 25, "raman_active": false, "kinetic_energy": "F 57%, Mn 39%"}, {"frequency_cm-1": 290, "symmetry": "Au (∥ b)", "relative_intensity": 31, "raman_active": false, "kinetic_energy": "F 55%, Ca 41%"}, {"frequency_cm-1": 297, "symmetry": "Au (∥ b)", "relative_intensity": 1, "raman_active": false, "kinetic_energy": "F 57%, Mn 42%"}, {"frequency_cm-1": 313, "symmetry": "Ag", "relative_intensity": null, "raman_active": true, "kinetic_energy": "F 85%, Ca 15%"}, {"frequency_cm-1": 317, "symmetry": "Bu (⊥ b)", "relative_intensity": 8, "raman_active": false, "kinetic_energy": "Ca 41%, Mn 31%, F 29%"}, {"frequency_cm-1": 329, "symmetry": "Bg", "relative_intensity": null, "raman_active": true, "kinetic_energy": "F 76%, Ca 24%", "motion": "stretches Mn–F"}, {"frequency_cm-1": 384, "symmetry": "Au (∥ b)", "relative_intensity": 1, "raman_active": false, "kinetic_energy": "Mn 59%, F 34%"}, {"frequency_cm-1": 392, "symmetry": "Ag", "relative_intensity": null, "raman_active": true, "kinetic_energy": "F 100%", "motion": "stretches Mn–F"}, {"frequency_cm-1": 432, "symmetry": "Bu (⊥ b)", "relative_intensity": 30, "raman_active": false, "kinetic_energy": "F 83%, Mn 17%", "motion": "stretches Mn–F"}, {"frequency_cm-1": 477, "symmetry": "Bg", "relative_intensity": null, "raman_active": true, "kinetic_energy": "F 99%", "motion": "stretches Mn–F"}, {"frequency_cm-1": 489, "symmetry": "Au (∥ b)", "relative_intensity": 60, "raman_active": false, "kinetic_energy": "F 61%, Mn 39%", "motion": "stretches Mn–F"}, {"frequency_cm-1": 494, "symmetry": "Bu (⊥ b)", "relative_intensity": 0, "raman_active": false, "kinetic_energy": "F 66%, Mn 33%", "motion": "stretches Mn–F"}, {"frequency_cm-1": 592, "symmetry": "Ag", "relative_intensity": null, "raman_active": true, "kinetic_energy": "F 100%", "motion": "stretches Mn–F"}, {"frequency_cm-1": 598, "symmetry": "Bg", "relative_intensity": null, "raman_active": true, "kinetic_energy": "F 97%", "motion": "stretches Mn–F"}, {"frequency_cm-1": 602, "symmetry": "Bu (⊥ b)", "relative_intensity": 100, "raman_active": false, "kinetic_energy": "F 62%, Mn 38%", "motion": "stretches Mn–F"}, {"frequency_cm-1": 632, "symmetry": "Au (∥ b)", "relative_intensity": 1, "raman_active": false, "kinetic_energy": "F 65%, Mn 35%", "motion": "stretches Mn–F"}]}, "ground_state": {"method": "r²SCAN+U", "program": "dft", "energy_above_hull_meV_per_atom": 0, "magnetic_order": "antiferromagnetic"}, "notes_on_the_results": {"notes": ["The Born charges, as means over directions and each element's atoms, are 2.54 for Ca, 3.12 for Mn and −1.13 for F.", "The lowest vibration at Γ, at 23 cm⁻¹, is too near zero to tell whether the crystal would distort."]}, "run_times": {"this_property": ["r²SCAN+U finite-difference Γ-point phonons with their ground state (14 atoms, 75 k-points, spin-polarised): 18 min on 16 vCPUs (AMD EPYC).", "r²SCAN+U single point with Berry-phase polarisation, 22 runs (14 atoms, 6×6×6 k-mesh, spin-polarised): 62 s to 2.2 min each on 16 vCPUs, summing to 36 min.", "HSE06 single point (14 atoms, 30 k-points, spin-polarised): 2.6 min on 16 vCPUs (AMD EPYC).", "HSE06 DFPT permittivity and Born charges with their ground state (14 atoms, 30 k-points, spin-polarised): 9.3 min on 32 vCPUs (AMD EPYC).", "Together these used 20 vCPU-hours."]}}